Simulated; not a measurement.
{"formula": "Fe4Ni7Cu", "space_group": "P-1", "property": "Bader charges", "method": {"name": "r²SCAN, with Bader's analysis of the density", "program": "our DFT code", "known_error": "In our tests on over 100 crystals, our DFT code's and VASP's mean charges of an element differed by 0.01 e in the median, and by about 0.3 e at most, in perchlorates, where our DFT code's match a calculation with all the electrons."}, "notes": ["Sites are numbered by element in the order of the structure's list, and are given only where an element's atoms differ by 0.05 e or more.", "A Bader charge is not an oxidation state: in a salt it's usually smaller, and in an alloy it also counts how the atoms share the space.", "Our own script averages the atoms' charges, and gives any maximum of the density on a bond between two like atoms of a non-metal or metalloid to those atoms.", "Electrons between the atoms, as in an electride, count as an atom's unless the density has a maximum there.", "The remaining notes are on the crystal's structure and ground state.", "r²SCAN puts the magnetic metals Cr, Fe and Co too low in energy beside many of their compounds, so one that has been made can seem unstable, most of all where that element is among its competing phases.", "r²SCAN can give a metal moments that are too large, or that the real one lacks, and can choose the wrong order."], "values": {"mean_charges_e": {"Fe": 0.37, "Ni": -0.2, "Cu": -0.04}, "charges_of_unlike_sites_e": {"Ni1": -0.15, "Ni2": -0.25, "Ni3": -0.25, "Ni4": -0.14}, "mean_basin_volumes_Å3": {"Fe": 10.5, "Ni": 11.4, "Cu": 11.0}}, "structure": {"cell": {"a": 4.368, "b": 4.98, "c": 6.569, "alpha": 78.55, "beta": 71.9, "gamma": 89.77}, "sites": [["Fe", "2i", 0.1791, 0.9243, 0.3287], ["Fe", "2i", 0.3237, 0.3383, 0.6669], ["Ni", "1a", 0, 0, 0], ["Ni", "2i", 0.1691, 0.4162, 0.3377], ["Ni", "2i", 0.3294, 0.8364, 0.6641], ["Ni", "2i", 0.4996, 0.2505, 0.9965], ["Cu", "1c", 0, 0.5, 0]], "relaxed_in": "r²SCAN", "starting_structure": "a calculated one from the Alexandria database"}, "ground_state": {"method": "r²SCAN", "program": "our DFT code", "energy_above_hull_meV_per_atom": 78, "magnetic_order": "ferromagnetic"}, "run_times": {"this_property": ["Our DFT code, r²SCAN single point with Bader charges (12 atoms, 700 k-points, spin-polarised): 3.0 min on 16 vCPUs (AMD EPYC)."]}}